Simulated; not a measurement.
{"material": "Tm on CdTe(110)", "family": "semiconductors under one contact", "design": {"semiconductor": "CdTe", "face": "(110)", "contact": "Tm"}, "name": "Tm on CdTe(110)", "semiconductor": "CdTe", "semiconductor_face": "(110)", "contact": "Tm", "contact_structure": "hcp", "contact_space_group": "P6_3/mmc", "spin": "none, so any magnetic order is left out", "terminating_element": null, "segregated_element": null, "method": "Periodic cells of alternating semiconductor and contact, each with two interfaces and its own orientation of the contact, which takes the strain. The learned potential PET-MAD chose each cell's endings and arrangement. Our DFT code then relaxed all but the semiconductor's middle in r²SCAN (PAW, 480 eV). A barrier joins r²SCAN's Fermi level to the bulk's HSE06 band edges through the electrostatic potential in that middle, with spin–orbit coupling in the valence edge. It and the interface energy are means of the cell's two interfaces. The interface energy is against the bulk semiconductor and the strained contact, whose strain energy is the learned potential's, at the chemical potentials given, which are in the middle of any range that is left free, and against the pure element for any added atoms. That with no reservoir has each cell at the potentials that favour it least, of those that the two crystals allow. A relaxation has settled once its forces are under 0.12 eV/Å and the next step promises under 0.03 eV, or once they are under 0.35 eV/Å and two steps have gained under 0.03 eV.", "check_against_measurements": {"summary": "The calculated electron barriers were compared with 84 published values, for cleanly laid metals and a few silicides on 16 semiconductors, and their difference between two semiconductors under one contact was 0.42 eV off (root mean square), or 0.38 eV without two partly finished cases. Diamond, SiC, GaN and ZnO were then set aside, as their barriers had been 0.6 to 1.2 eV off in separate checks of changing the contact, and on the other eleven it was 0.30 eV off, against 0.58 eV for predicting none, with barriers that were 0.16 eV too low on average, and nearly 0.4 eV on ZnS, ZnTe and CdTe. The difference between two contacts on one III–V crystal was worse than predicting none, and so was that between two nitrides or other such compounds on Si or Ge. On Ge, counting a later comparison, six of the seven contacts that were calculated under 0.35 eV measure 0.49 to 0.60. The ordered alloys, InAs, GaSb, AlSb, AlP, BP, BAs, BeTe, CdSe, the polar faces of CdS, compound contacts on any of these but Si and Ge, hole barriers, interface energies and the effect of changing the face are unchecked.", "properties": {"electron barrier": {"bar": "missed, with an error in a change of 0.42 eV, against a bar of 0.40 and 1.50 for predicting no change, once two partly finished cases are counted", "least_change_taken_as_resolved": "0.45 eV"}}, "failed": {"a barrier's change between two contacts on one III–V crystal": "an error in a change of 0.22 eV, against a bar of 0.40 and 0.17 for predicting no change", "a barrier's change between two nitrides or other such compounds on Si or Ge": "an error in a change of 0.36 eV, against a bar of 0.40 and 0.26 for predicting no change"}}, "known_limit": "Where our DFT code holds a lanthanide's 4f shell in the core, it uses pslibrary's PAW files with an added f projector. That projector was set by agreement with VASP, so a repeat in VASP isn't wholly independent.", "notes": ["the 4f electrons of Tm are held in the core, as for a trivalent atom", "every interface is clean and at 0 K; the search lets the outer 3 to 4 Å of each crystal mix, which for a reactive metal can take up most or all of the contact, as that may be only 11 Å thick", "the search is short and can miss the lowest arrangement, and the barriers have no image lowering or band bending", "the k-mesh is shifted to leave out the zone's centre, so states at a band's very edge aren't sampled; a negative barrier means that the Fermi level lies in the band, and its size is rough", "VASP supplied the band edges' small steps from the k-mesh to the true extrema, and the spin–orbit shift", "the learned potential was given Y in place of Tm"], "caution": "Some of these results are doubtful; see the notes after them.", "electron_barrier_eV": -0.34, "hole_barrier_eV": 1.59, "hse06_band_gap_eV": 1.24, "interface_energy_J_per_m2": -1.93, "interface_energy_with_no_reservoir_J_per_m2": -1.51, "values_are": "means over the cells", "cells_without_a_result": 0, "barrier_standard_error_eV": 0.09, "barrier_standard_error_is": "from the difference between a cell's two interfaces", "chemical_potentials_against_the_elements_eV": {"Cd": -0.57, "Te": -0.57, "Tm": 0.0}, "cells": [{"contact_face": "(10-11)", "contact_strains_percent": [6.5, -4.6], "area_angstrom2": 91.3, "formula": "Cd33Te41Tm40", "electron_barrier_eV": -0.34, "hole_barrier_eV": 1.58, "interface_energy_J_per_m2": -2.0, "rough_electron_barriers_at_the_semiconductors_upper_and_lower_faces_from_the_field_in_its_middle_eV": [-0.51, -0.17], "depth_of_the_deepest_atom_whose_bonding_differs_from_the_bulks_angstrom": 4.7, "k_mesh": [4, 2, 1], "largest_force_eV_per_angstrom": 0.092, "relaxation_settled": true, "thickest_mixed_layer_angstrom": 5.6, "contact_atoms": 40, "contact_atoms_over_3.6_angstrom_from_the_semiconductors": 8, "structure_from_the_learned_potential": {"lattice_angstrom": [[4.639, 6.561, 0.0], [-9.278, 6.561, 0.0], [-3.007, 0.113, 40.7]], "species": ["Tm", "Tm", "Tm", "Tm", "Tm", "Tm", "Tm", "Tm", "Te", "Te", "Te", "Tm", "Tm", "Tm", "Tm", "Tm", "Te", "Cd", "Te", "Te", "Te", "Cd", "Tm", "Tm", "Tm", "Cd", "Cd", "Te", "Cd", "Cd", "Te", "Te", "Te", "Te", "Te", "Cd", "Cd", "Cd", "Te", "Te", "Te", "Cd", "Cd", "Cd", "Te", "Te", "Te", "Cd", "Cd", "Cd", "Te", "Te", "Te", "Cd", "Cd", "Cd", "Te", "Te", "Te", "Cd", "Cd", "Cd", "Te", "Te", "Te", "Cd", "Cd", "Cd", "Te", "Te", "Te", "Cd", "Cd", "Cd", "Te", "Cd", "Te", "Te", "Tm", "Cd", "Tm", "Cd", "Te", "Te", "Tm", "Cd", "Te", "Tm", "Tm", "Cd", "Tm", "Tm", "Te", "Tm", "Te", "Te", "Te", "Cd", "Tm", "Tm", "Tm", "Tm", "Tm", "Tm", "Tm", "Tm", "Tm", "Tm", "Tm", "Tm", "Tm", "Tm", "Tm", "Tm"], "cartesian_positions_angstrom": [[-5.3, 11.587, -17.872], [-3.992, 8.303, -17.189], [-1.346, 1.754, -17.702], [-2.694, 4.652, -18.331], [-7.368, 7.433, -17.16], [0.689, 4.619, -17.137], [-0.182, 8.237, -17.69], [-5.474, 4.717, -16.497], [-3.611, 11.169, -15.388], [-1.976, 6.283, -15.947], [0.32, 2.232, -14.89], [3.055, 6.524, -14.736], [-1.492, 8.448, -13.927], [-2.56, 3.451, -14.771], [-6.228, 10.001, -14.231], [-6.925, 6.784, -13.438], [-0.346, 11.15, -13.252], [0.377, 5.2, -13.913], [1.277, 7.889, -12.578], [-4.283, 8.262, -12.62], [-4.748, 12.374, -11.997], [-1.877, 5.322, -12.253], [-0.399, 2.307, -11.677], [0.65, 10.049, -10.501], [-4.839, 10.007, -10.04], [1.685, 4.517, -11.401], [-3.305, 6.49, -9.988], [-1.989, 8.981, -9.452], [-0.701, 4.907, -9.668], [2.283, 5.769, -8.98], [-1.928, 1.972, -8.983], [-7.124, 8.092, -9.648], [-4.593, 5.242, -7.194], [-4.755, 11.339, -7.161], [0.129, 4.922, -6.89], [-2.162, 10.033, -6.772], [-7.07, 9.453, -7.138], [-2.4, 3.583, -6.63], [-2.32, 8.201, -4.639], [-6.959, 8.201, -4.639], [-2.32, 1.64, -4.639], [-4.639, 6.561, -4.639], [-9.278, 6.561, -4.639], [0.0, 6.561, -4.639], [-4.639, 4.92, -2.32], [-4.639, 11.481, -2.32], [0.0, 4.92, -2.32], [-2.32, 9.841, -2.32], [-6.959, 9.841, -2.32], [-2.32, 3.28, -2.32], [-2.32, 8.201, 0.0], [-6.959, 8.201, 0.0], [-2.32, 1.64, 0.0], [-4.639, 6.561, 0.0], [-9.278, 6.561, 0.0], [0.0, 6.561, 0.0], [-4.639, 4.92, 2.32], [-4.639, 11.481, 2.32], [0.0, 4.92, 2.32], [-2.32, 9.841, 2.32], [-6.959, 9.841, 2.32], [-2.32, 3.28, 2.32], [-2.32, 8.201, 4.639], [-6.959, 8.201, 4.639], [-2.32, 1.64, 4.639], [-4.639, 6.561, 4.639], [-9.278, 6.561, 4.639], [0.0, 6.561, 4.639], [-4.664, 5.06, 7.154], [-4.561, 11.569, 7.004], [-0.003, 4.951, 7.221], [-2.289, 9.913, 6.878], [-6.83, 10.017, 6.73], [-2.429, 3.387, 6.812], [2.531, 8.186, 8.998], [-0.059, 7.092, 9.194], [-7.142, 8.004, 8.823], [-2.589, 8.326, 9.338], [-4.852, 6.456, 9.956], [-4.866, 12.454, 9.772], [0.113, 3.276, 10.055], [-5.759, 9.868, 10.61], [-4.657, 3.899, 11.512], [0.619, 5.731, 11.753], [-2.865, 9.387, 12.226], [-7.46, 6.46, 11.899], [-0.694, 1.959, 12.717], [-5.743, 11.868, 12.916], [0.953, 8.284, 13.332], [-5.804, 8.675, 13.142], [-4.68, 5.966, 13.787], [-0.367, 4.608, 14.477], [-1.839, 7.406, 14.515], [-8.105, 7.635, 14.993], [-3.09, 11.213, 14.75], [-3.371, 3.79, 15.449], [2.272, 6.56, 15.583], [-6.818, 10.148, 15.645], [-4.174, 8.664, 16.323], [-1.256, 2.374, 17.441], [-4.775, 11.955, 17.675], [-2.472, 5.875, 17.434], [-0.144, 8.209, 17.218], [-5.873, 5.278, 17.228], [0.883, 4.98, 18.067], [-7.23, 8.346, 18.215], [2.319, 7.049, 20.276], [-3.512, 3.729, 20.033], [-4.689, 7.043, 19.954], [-5.743, 10.277, 20.843], [-1.239, 6.538, 20.52], [-2.485, 9.657, 19.546], [-8.195, 6.334, 20.874], [-0.114, 2.997, 20.76]]}, "structure_relaxed_in_r2scan": {"lattice_angstrom": [[4.639, 6.561, 0.0], [-9.278, 6.561, 0.0], [-2.989, 0.02, 40.067]], "species": ["Tm", "Tm", "Tm", "Tm", "Tm", "Tm", "Tm", "Tm", "Te", "Te", "Te", "Tm", "Tm", "Tm", "Tm", "Tm", "Te", "Cd", "Te", "Te", "Te", "Cd", "Tm", "Tm", "Tm", "Cd", "Cd", "Te", "Cd", "Cd", "Te", "Te", "Te", "Te", "Te", "Cd", "Cd", "Cd", "Te", "Te", "Te", "Cd", "Cd", "Cd", "Te", "Te", "Te", "Cd", "Cd", "Cd", "Te", "Te", "Te", "Cd", "Cd", "Cd", "Te", "Te", "Te", "Cd", "Cd", "Cd", "Te", "Te", "Te", "Cd", "Cd", "Cd", "Te", "Te", "Te", "Cd", "Cd", "Cd", "Te", "Cd", "Te", "Te", "Tm", "Cd", "Tm", "Cd", "Te", "Te", "Tm", "Cd", "Te", "Tm", "Tm", "Cd", "Tm", "Tm", "Te", "Tm", "Te", "Te", "Te", "Cd", "Tm", "Tm", "Tm", "Tm", "Tm", "Tm", "Tm", "Tm", "Tm", "Tm", "Tm", "Tm", "Tm", "Tm", "Tm", "Tm"], "cartesian_positions_angstrom": [[-5.445, 11.676, -17.718], [-4.078, 8.268, -17.167], [-1.507, 1.872, -17.691], [-2.732, 4.84, -18.064], [-7.483, 7.463, -17.112], [0.616, 4.626, -17.007], [-0.191, 8.389, -17.479], [-5.573, 4.91, -16.459], [-3.691, 11.335, -15.329], [-1.813, 6.416, -15.697], [0.104, 2.24, -14.984], [2.807, 6.594, -14.774], [-1.819, 8.925, -14.129], [-2.736, 3.567, -14.757], [-6.308, 9.948, -14.616], [-7.055, 7.043, -13.378], [-0.476, 11.402, -13.233], [0.353, 4.99, -13.594], [0.839, 7.919, -12.802], [-4.385, 8.516, -12.677], [-4.819, 12.608, -11.969], [-2.118, 5.225, -12.022], [-0.997, 2.365, -11.91], [0.425, 10.001, -10.62], [-4.54, 10.2, -10.057], [1.803, 3.544, -11.434], [-3.883, 6.472, -9.956], [-1.995, 8.758, -9.414], [-0.458, 4.557, -9.76], [2.326, 5.612, -9.454], [-2.148, 1.875, -9.132], [-6.443, 8.035, -9.346], [-4.492, 5.118, -7.064], [-4.54, 11.543, -7.152], [0.206, 4.903, -6.92], [-2.134, 10.007, -6.826], [-6.755, 9.681, -7.035], [-2.247, 3.492, -6.73], [-2.32, 8.201, -4.639], [-6.959, 8.201, -4.639], [-2.32, 1.64, -4.639], [-4.639, 6.561, -4.639], [-9.278, 6.561, -4.639], [0.0, 6.561, -4.639], [-4.639, 4.92, -2.32], [-4.639, 11.481, -2.32], [0.0, 4.92, -2.32], [-2.32, 9.841, -2.32], [-6.959, 9.841, -2.32], [-2.32, 3.28, -2.32], [-2.32, 8.201, 0.0], [-6.959, 8.201, 0.0], [-2.32, 1.64, 0.0], [-4.639, 6.561, 0.0], [-9.278, 6.561, 0.0], [0.0, 6.561, 0.0], [-4.639, 4.92, 2.32], [-4.639, 11.481, 2.32], [0.0, 4.92, 2.32], [-2.32, 9.841, 2.32], [-6.959, 9.841, 2.32], [-2.32, 3.28, 2.32], [-2.32, 8.201, 4.639], [-6.959, 8.201, 4.639], [-2.32, 1.64, 4.639], [-4.639, 6.561, 4.639], [-9.278, 6.561, 4.639], [0.0, 6.561, 4.639], [-4.644, 5.11, 7.184], [-4.573, 11.58, 7.002], [0.057, 4.992, 7.219], [-2.265, 9.944, 6.922], [-6.827, 9.98, 6.802], [-2.393, 3.444, 6.833], [2.55, 8.362, 9.081], [-0.006, 7.137, 9.232], [-7.144, 7.905, 8.793], [-2.571, 8.322, 9.35], [-4.825, 6.589, 10.098], [-5.134, 12.48, 9.773], [0.313, 3.271, 10.146], [-5.755, 9.863, 10.546], [-4.803, 3.969, 11.558], [0.532, 5.75, 11.777], [-2.896, 9.275, 12.254], [-7.563, 6.338, 11.867], [-0.747, 1.995, 12.709], [-5.765, 11.827, 12.795], [0.949, 8.308, 13.25], [-5.767, 8.571, 13.009], [-4.621, 5.995, 13.812], [-0.414, 4.606, 14.459], [-1.868, 7.383, 14.476], [-8.052, 7.526, 14.797], [-3.198, 11.104, 14.757], [-3.438, 3.731, 15.385], [2.179, 6.507, 15.429], [-6.812, 10.079, 15.416], [-4.212, 8.564, 16.307], [-1.189, 2.321, 17.221], [-4.81, 11.943, 17.438], [-2.441, 5.818, 17.237], [-0.113, 8.165, 17.178], [-5.889, 5.28, 17.156], [0.867, 4.9, 17.827], [-7.224, 8.348, 17.955], [2.217, 7.033, 19.905], [-3.453, 3.734, 19.771], [-4.686, 7.048, 19.672], [-5.786, 10.331, 20.475], [-1.289, 6.46, 20.158], [-2.462, 9.641, 19.385], [-8.223, 6.307, 20.435], [-0.138, 2.938, 20.403]]}}, {"contact_face": "(10-11)", "contact_strains_percent": [6.5, -4.6], "area_angstrom2": 91.3, "formula": "Cd35Te43Tm36", "electron_barrier_eV": -0.42, "hole_barrier_eV": 1.67, "interface_energy_J_per_m2": -2.03, "rough_electron_barriers_at_the_semiconductors_upper_and_lower_faces_from_the_field_in_its_middle_eV": [-0.6, -0.25], "k_mesh": [4, 2, 1], "largest_force_eV_per_angstrom": 0.076, "relaxation_settled": true, "thickest_mixed_layer_angstrom": 6.2, "contact_atoms": 36, "contact_atoms_over_3.6_angstrom_from_the_semiconductors": 4, "structure_from_the_learned_potential": {"lattice_angstrom": [[4.639, 6.561, 0.0], [-9.278, 6.561, 0.0], [0.331, -4.396, 40.697]], "species": ["Tm", "Tm", "Tm", "Tm", "Tm", "Tm", "Tm", "Tm", "Te", "Te", "Te", "Te", "Te", "Tm", "Tm", "Tm", "Tm", "Tm", "Tm", "Te", "Cd", "Te", "Cd", "Te", "Cd", "Tm", "Cd", "Tm", "Cd", "Te", "Te", "Te", "Cd", "Cd", "Te", "Te", "Te", "Cd", "Cd", "Cd", "Te", "Te", "Te", "Cd", "Cd", "Cd", "Te", "Te", "Te", "Cd", "Cd", "Cd", "Te", "Te", "Te", "Cd", "Cd", "Cd", "Te", "Te", "Te", "Cd", "Cd", "Cd", "Te", "Te", "Te", "Cd", "Cd", "Cd", "Te", "Te", "Te", "Cd", "Cd", "Cd", "Cd", "Cd", "Cd", "Te", "Te", "Te", "Te", "Te", "Te", "Cd", "Tm", "Tm", "Tm", "Tm", "Cd", "Te", "Cd", "Tm", "Cd", "Te", "Te", "Te", "Tm", "Tm", "Tm", "Tm", "Tm", "Tm", "Te", "Tm", "Tm", "Tm", "Tm", "Tm", "Tm", "Tm", "Tm", "Tm"], "cartesian_positions_angstrom": [[-5.896, 8.188, -18.792], [-2.493, 8.228, -18.333], [0.015, 1.688, -17.887], [1.037, 8.201, -17.868], [-5.473, 4.797, -18.242], [1.663, 4.598, -17.944], [-1.857, 4.89, -17.578], [-4.341, 10.969, -17.442], [-7.083, 6.532, -16.358], [2.962, 6.619, -15.835], [-1.44, 7.362, -15.572], [-3.988, 3.922, -15.608], [0.138, 3.598, -15.348], [-4.574, 7.932, -15.354], [-2.303, 10.399, -14.367], [2.935, 4.261, -13.96], [1.116, 7.996, -13.874], [0.784, 0.845, -13.905], [-2.184, 5.329, -13.414], [-5.397, 6.132, -12.928], [-1.503, 8.397, -12.071], [0.566, 5.679, -11.968], [-1.164, 2.391, -12.033], [-4.262, 11.678, -11.773], [1.624, 2.666, -11.599], [-4.557, 8.616, -11.459], [-3.762, 3.349, -11.394], [-6.153, 4.95, -10.081], [-2.98, 5.863, -10.374], [-2.349, 8.604, -9.132], [-2.207, 1.794, -9.157], [-6.611, 7.985, -9.137], [0.097, 6.768, -9.232], [0.04, 0.178, -9.206], [-4.579, 5.123, -7.205], [-4.623, 11.511, -6.997], [0.024, 4.961, -7.041], [-2.189, 10.084, -6.641], [-6.939, 9.86, -6.891], [-2.363, 3.39, -6.823], [-2.32, 8.201, -4.639], [-6.959, 8.201, -4.639], [-2.32, 1.64, -4.639], [-4.639, 6.561, -4.639], [-9.278, 6.561, -4.639], [0.0, 6.561, -4.639], [-4.639, 4.92, -2.32], [-4.639, 11.481, -2.32], [0.0, 4.92, -2.32], [-2.32, 9.841, -2.32], [-6.959, 9.841, -2.32], [-2.32, 3.28, -2.32], [-2.32, 8.201, 0.0], [-6.959, 8.201, 0.0], [-2.32, 1.64, 0.0], [-4.639, 6.561, 0.0], [-9.278, 6.561, 0.0], [0.0, 6.561, 0.0], [-4.639, 4.92, 2.32], [-4.639, 11.481, 2.32], [0.0, 4.92, 2.32], [-2.32, 9.841, 2.32], [-6.959, 9.841, 2.32], [-2.32, 3.28, 2.32], [-2.32, 8.201, 4.639], [-6.959, 8.201, 4.639], [-2.32, 1.64, 4.639], [-4.639, 6.561, 4.639], [-9.278, 6.561, 4.639], [0.0, 6.561, 4.639], [-4.635, 4.811, 6.87], [-4.61, 11.531, 7.01], [-0.034, 4.845, 6.897], [-2.354, 9.812, 6.95], [-6.923, 9.894, 6.889], [-2.319, 3.178, 7.005], [-4.726, 6.732, 8.851], [0.177, 0.121, 9.229], [-0.023, 6.607, 9.017], [-6.902, 8.458, 9.37], [-2.343, 1.644, 9.541], [-2.347, 8.229, 9.458], [-4.93, 5.231, 11.246], [0.11, 4.684, 11.316], [-4.483, 11.795, 11.696], [0.277, 9.033, 11.598], [-6.569, 9.604, 12.212], [2.202, 6.654, 12.442], [-2.339, 6.622, 12.132], [-2.096, 10.49, 13.325], [0.514, 1.278, 13.751], [-4.295, 8.417, 13.799], [-0.254, 7.809, 14.11], [-0.308, 4.147, 14.263], [-2.284, 1.828, 14.991], [-3.353, 4.598, 14.518], [-7.363, 5.838, 15.661], [2.592, 4.722, 15.012], [-2.482, 7.075, 15.946], [-4.242, 10.002, 16.628], [-0.702, 0.318, 17.066], [-5.206, 3.617, 16.808], [0.6, 6.489, 16.889], [-1.696, 3.748, 17.404], [-4.926, 7.275, 17.747], [1.68, 2.874, 17.359], [3.221, 5.251, 20.047], [-0.105, 5.132, 19.853], [-7.327, 5.505, 19.229], [-3.667, 5.399, 19.786], [-5.692, 8.552, 20.358], [0.113, 1.781, 20.224], [-2.131, 8.385, 19.264], [1.341, 8.377, 19.807]]}, "structure_relaxed_in_r2scan": {"lattice_angstrom": [[4.639, 6.561, 0.0], [-9.278, 6.561, 0.0], [0.171, -4.349, 40.091]], "species": ["Tm", "Tm", "Tm", "Tm", "Tm", "Tm", "Tm", "Tm", "Te", "Te", "Te", "Te", "Te", "Tm", "Tm", "Tm", "Tm", "Tm", "Tm", "Te", "Cd", "Te", "Cd", "Te", "Cd", "Tm", "Cd", "Tm", "Cd", "Te", "Te", "Te", "Cd", "Cd", "Te", "Te", "Te", "Cd", "Cd", "Cd", "Te", "Te", "Te", "Cd", "Cd", "Cd", "Te", "Te", "Te", "Cd", "Cd", "Cd", "Te", "Te", "Te", "Cd", "Cd", "Cd", "Te", "Te", "Te", "Cd", "Cd", "Cd", "Te", "Te", "Te", "Cd", "Cd", "Cd", "Te", "Te", "Te", "Cd", "Cd", "Cd", "Cd", "Cd", "Cd", "Te", "Te", "Te", "Te", "Te", "Te", "Cd", "Tm", "Tm", "Tm", "Tm", "Cd", "Te", "Cd", "Tm", "Cd", "Te", "Te", "Te", "Tm", "Tm", "Tm", "Tm", "Tm", "Tm", "Te", "Tm", "Tm", "Tm", "Tm", "Tm", "Tm", "Tm", "Tm", "Tm"], "cartesian_positions_angstrom": [[-5.747, 8.201, -18.474], [-2.394, 8.221, -18.071], [0.142, 1.64, -17.958], [1.11, 8.213, -17.786], [-5.404, 4.771, -17.912], [1.736, 4.547, -17.9], [-1.79, 4.77, -17.572], [-4.206, 10.946, -17.224], [-7.021, 6.655, -16.22], [3.055, 6.521, -15.888], [-1.267, 7.041, -15.482], [-3.813, 3.87, -15.417], [0.406, 3.381, -15.381], [-4.32, 7.638, -15.122], [-2.211, 10.387, -14.465], [3.167, 4.119, -14.046], [1.174, 7.78, -13.935], [0.614, 0.649, -13.823], [-1.516, 4.671, -13.511], [-5.874, 6.241, -12.858], [-1.853, 8.022, -12.526], [0.787, 5.691, -11.851], [-1.382, 2.094, -11.844], [-4.416, 11.64, -11.495], [1.48, 2.738, -11.778], [-4.673, 8.62, -11.46], [-4.172, 3.308, -11.849], [-6.197, 5.115, -10.062], [-3.263, 5.85, -11.013], [-2.246, 8.747, -9.318], [-2.253, 1.792, -9.091], [-6.733, 8.056, -9.176], [-0.032, 6.878, -9.243], [-0.05, 0.114, -9.099], [-4.631, 5.165, -7.147], [-4.624, 11.456, -6.891], [0.006, 5.013, -7.042], [-2.174, 9.999, -6.757], [-6.977, 9.86, -6.945], [-2.392, 3.477, -6.829], [-2.32, 8.201, -4.639], [-6.959, 8.201, -4.639], [-2.32, 1.64, -4.639], [-4.639, 6.561, -4.639], [-9.278, 6.561, -4.639], [0.0, 6.561, -4.639], [-4.639, 4.92, -2.32], [-4.639, 11.481, -2.32], [0.0, 4.92, -2.32], [-2.32, 9.841, -2.32], [-6.959, 9.841, -2.32], [-2.32, 3.28, -2.32], [-2.32, 8.201, 0.0], [-6.959, 8.201, 0.0], [-2.32, 1.64, 0.0], [-4.639, 6.561, 0.0], [-9.278, 6.561, 0.0], [0.0, 6.561, 0.0], [-4.639, 4.92, 2.32], [-4.639, 11.481, 2.32], [0.0, 4.92, 2.32], [-2.32, 9.841, 2.32], [-6.959, 9.841, 2.32], [-2.32, 3.28, 2.32], [-2.32, 8.201, 4.639], [-6.959, 8.201, 4.639], [-2.32, 1.64, 4.639], [-4.639, 6.561, 4.639], [-9.278, 6.561, 4.639], [0.0, 6.561, 4.639], [-4.625, 4.835, 6.879], [-4.592, 11.482, 6.953], [-0.03, 4.912, 6.942], [-2.323, 9.771, 7.031], [-6.951, 9.887, 6.962], [-2.296, 3.196, 7.03], [-4.664, 6.725, 8.94], [0.152, 0.088, 9.19], [-0.026, 6.64, 9.18], [-6.894, 8.401, 9.386], [-2.288, 1.606, 9.452], [-2.343, 8.272, 9.573], [-4.904, 5.106, 11.25], [0.06, 4.631, 11.302], [-4.497, 11.703, 11.584], [0.871, 9.16, 11.979], [-6.512, 9.561, 12.253], [2.225, 6.492, 12.403], [-2.377, 6.464, 12.179], [-2.164, 10.23, 13.106], [0.559, 1.47, 13.759], [-4.315, 8.282, 13.788], [-0.367, 7.74, 14.05], [-0.249, 4.309, 14.295], [-2.24, 1.887, 14.638], [-3.272, 4.641, 14.586], [-7.295, 5.563, 15.372], [2.673, 4.797, 14.912], [-2.4, 7.024, 16.073], [-4.287, 9.969, 16.592], [-0.47, 0.451, 16.686], [-5.238, 3.47, 16.676], [0.82, 6.71, 16.72], [-1.767, 3.561, 17.252], [-5.019, 7.26, 17.575], [1.554, 3.208, 17.282], [3.091, 5.385, 19.55], [-0.321, 5.322, 19.48], [-7.402, 5.484, 18.966], [-3.77, 5.35, 19.48], [-5.982, 8.657, 19.988], [-0.096, 1.923, 19.864], [-2.286, 8.481, 19.208], [1.155, 8.439, 19.643]]}}, {"contact_face": "(10-10)", "contact_strains_percent": [6.4, -2.7], "area_angstrom2": 60.9, "formula": "Cd23Te29Tm26", "electron_barrier_eV": -0.27, "hole_barrier_eV": 1.52, "interface_energy_J_per_m2": -1.76, "rough_electron_barriers_at_the_semiconductors_upper_and_lower_faces_from_the_field_in_its_middle_eV": [-0.34, -0.21], "k_mesh": [4, 4, 1], "largest_force_eV_per_angstrom": 0.064, "relaxation_settled": true, "thickest_mixed_layer_angstrom": 5.9, "contact_atoms": 26, "contact_atoms_over_3.6_angstrom_from_the_semiconductors": 6, "structure_from_the_learned_potential": {"lattice_angstrom": [[0.0, 6.561, 0.0], [-9.278, 0.0, 0.0], [-4.248, 2.301, 42.257]], "species": ["Tm", "Tm", "Te", "Te", "Tm", "Cd", "Tm", "Tm", "Tm", "Te", "Te", "Te", "Tm", "Cd", "Cd", "Tm", "Cd", "Te", "Te", "Te", "Te", "Cd", "Cd", "Te", "Te", "Cd", "Cd", "Te", "Te", "Cd", "Cd", "Te", "Te", "Cd", "Cd", "Te", "Te", "Cd", "Cd", "Te", "Te", "Cd", "Cd", "Te", "Te", "Cd", "Cd", "Cd", "Te", "Te", "Cd", "Cd", "Te", "Te", "Tm", "Cd", "Te", "Te", "Tm", "Tm", "Te", "Cd", "Te", "Tm", "Tm", "Tm", "Tm", "Tm", "Tm", "Tm", "Tm", "Tm", "Tm", "Tm", "Tm", "Tm", "Tm", "Tm"], "cartesian_positions_angstrom": [[-0.386, 3.928, -18.181], [-3.599, 2.854, -17.389], [-2.18, 5.203, -15.966], [-5.659, 1.15, -15.368], [-8.255, 5.943, -15.634], [-9.332, 2.498, -15.687], [-2.734, 1.109, -14.455], [-4.892, 4.464, -14.56], [-1.144, 4.354, -13.126], [-0.108, 1.056, -12.929], [-7.34, 4.617, -12.804], [-3.745, 2.847, -12.22], [-6.331, 1.2, -12.278], [-3.747, 5.974, -11.933], [-1.431, 3.691, -10.156], [-9.348, 6.453, -9.844], [-4.868, 6.434, -9.468], [-7.098, 1.786, -9.395], [-2.334, 1.385, -8.796], [-4.663, 4.962, -7.015], [0.069, 5.024, -7.109], [-2.277, 3.447, -6.774], [-6.945, 3.31, -6.89], [-2.32, 1.64, -4.639], [-6.959, 1.64, -4.639], [0.0, 0.0, -4.639], [-4.639, 0.0, -4.639], [0.0, 4.92, -2.32], [-4.639, 4.92, -2.32], [-6.959, 3.28, -2.32], [-2.32, 3.28, -2.32], [-6.959, 1.64, 0.0], [-2.32, 1.64, 0.0], [-4.639, 0.0, 0.0], [0.0, 0.0, 0.0], [-4.639, 4.92, 2.32], [0.0, 4.92, 2.32], [-2.32, 3.28, 2.32], [-6.959, 3.28, 2.32], [-2.32, 1.64, 4.639], [-6.959, 1.64, 4.639], [0.0, 0.0, 4.639], [-4.639, 0.0, 4.639], [-0.042, 4.901, 6.93], [-4.625, 4.953, 7.054], [-6.965, 3.394, 6.823], [-2.343, 3.249, 6.954], [-4.698, 0.252, 9.204], [-2.177, 1.515, 9.226], [-7.092, 1.786, 9.19], [-9.156, 6.372, 9.284], [-2.14, 2.93, 11.637], [-9.112, 4.758, 11.699], [-5.295, 0.084, 12.09], [-7.538, 2.192, 12.159], [-4.362, 4.086, 12.652], [-0.618, 1.491, 13.948], [-6.372, 3.268, 14.728], [-3.925, 1.343, 14.47], [-8.812, 5.152, 14.823], [-2.651, 5.137, 15.0], [-1.685, 2.757, 16.396], [-6.268, -0.015, 16.211], [-4.636, 4.203, 17.334], [-7.997, 2.15, 17.504], [-1.668, -0.139, 17.668], [-1.744, 3.194, 19.221], [-4.679, 0.995, 18.71], [-7.889, 5.36, 18.622], [-6.13, 3.27, 20.508], [-3.248, 5.457, 20.911], [-0.145, 0.881, 20.73], [0.146, 4.148, 21.848], [-6.504, 0.039, 21.666], [-2.999, 2.15, 22.294], [-9.142, 1.7, 24.307], [-5.755, 2.974, 24.004], [-1.762, -1.361, 24.518]]}, "structure_relaxed_in_r2scan": {"lattice_angstrom": [[0.0, 6.561, 0.0], [-9.278, 0.0, 0.0], [-4.3, 2.252, 41.79]], "species": ["Tm", "Tm", "Te", "Te", "Tm", "Cd", "Tm", "Tm", "Tm", "Te", "Te", "Te", "Tm", "Cd", "Cd", "Tm", "Cd", "Te", "Te", "Te", "Te", "Cd", "Cd", "Te", "Te", "Cd", "Cd", "Te", "Te", "Cd", "Cd", "Te", "Te", "Cd", "Cd", "Te", "Te", "Cd", "Cd", "Te", "Te", "Cd", "Cd", "Te", "Te", "Cd", "Cd", "Cd", "Te", "Te", "Cd", "Cd", "Te", "Te", "Tm", "Cd", "Te", "Te", "Tm", "Tm", "Te", "Cd", "Te", "Tm", "Tm", "Tm", "Tm", "Tm", "Tm", "Tm", "Tm", "Tm", "Tm", "Tm", "Tm", "Tm", "Tm", "Tm"], "cartesian_positions_angstrom": [[-0.351, 4.024, -18.1], [-3.518, 2.918, -17.158], [-2.088, 5.298, -15.859], [-5.642, 1.148, -15.278], [-8.226, 5.962, -15.658], [-9.388, 2.44, -15.742], [-2.752, 1.11, -14.293], [-4.827, 4.485, -14.462], [-1.178, 4.302, -13.143], [-0.057, 1.194, -12.88], [-7.387, 4.685, -12.9], [-3.806, 2.842, -12.085], [-6.269, 1.026, -12.244], [-3.613, 5.914, -11.897], [-1.24, 3.558, -10.188], [-9.496, 6.504, -9.93], [-4.912, 6.323, -9.525], [-7.181, 1.706, -9.431], [-2.386, 1.386, -8.735], [-4.694, 4.935, -6.989], [0.067, 5.062, -7.148], [-2.263, 3.476, -6.809], [-6.993, 3.274, -6.963], [-2.32, 1.64, -4.639], [-6.959, 1.64, -4.639], [0.0, 0.0, -4.639], [-4.639, 0.0, -4.639], [0.0, 4.92, -2.32], [-4.639, 4.92, -2.32], [-6.959, 3.28, -2.32], [-2.32, 3.28, -2.32], [-6.959, 1.64, 0.0], [-2.32, 1.64, 0.0], [-4.639, 0.0, 0.0], [0.0, 0.0, 0.0], [-4.639, 4.92, 2.32], [0.0, 4.92, 2.32], [-2.32, 3.28, 2.32], [-6.959, 3.28, 2.32], [-2.32, 1.64, 4.639], [-6.959, 1.64, 4.639], [0.0, 0.0, 4.639], [-4.639, 0.0, 4.639], [-0.041, 4.931, 6.948], [-4.648, 4.974, 7.074], [-6.988, 3.37, 6.89], [-2.348, 3.268, 6.984], [-4.704, 0.284, 9.285], [-2.183, 1.535, 9.235], [-7.085, 1.822, 9.277], [-9.141, 6.395, 9.365], [-2.082, 2.929, 11.721], [-9.069, 4.756, 11.747], [-5.314, 0.053, 12.148], [-7.431, 2.282, 12.296], [-4.461, 3.954, 12.611], [-0.537, 1.493, 13.954], [-6.386, 3.278, 14.875], [-3.973, 1.337, 14.48], [-8.812, 5.172, 14.894], [-2.669, 5.185, 14.976], [-1.645, 2.769, 16.351], [-6.171, -0.005, 16.281], [-4.559, 4.215, 17.418], [-8.01, 2.033, 17.574], [-1.645, -0.152, 17.643], [-1.677, 3.125, 19.166], [-4.651, 0.996, 18.779], [-7.873, 5.295, 18.555], [-6.15, 3.31, 20.417], [-3.27, 5.361, 20.69], [-0.259, 0.742, 20.636], [0.18, 4.112, 21.677], [-6.598, 0.03, 21.443], [-3.018, 2.118, 22.076], [-9.082, 1.709, 24.015], [-5.774, 2.992, 23.693], [-1.764, -1.296, 24.228]]}}], "notes_on_the_results": {"notes": ["in cells 1, 2 and 3 the two interfaces together are rich in the semiconductor's anions, as the search could choose among a face's endings and add atoms; a real contact with fewer to draw on could have another barrier", "at electron barriers under 0.12 eV the Fermi level is inside r²SCAN's own conduction band, whose electrons may hold the barrier up", "in all of its cells the two crystals have mixed, so the interface isn't abrupt: the barrier there is that of the mixed layer found, and not of the contact's own crystal and face, and the interface energy includes the heat of that reaction, as far as this thin cell and short search let it go", "the search could add or remove atoms at the chemical potentials given, as if from a reservoir, and the interface energy includes what that gained; had the two crystals been their only source, with pure elements left over, the same cells would give −1.51 J/m², or less if those elements reacted in turn", "the learned potential has this contact's own cell up to 4% from r²SCAN's, so its choice of cells, and the strain energy that the interface energy rests on, are less sure", "the calculated gap is 0.2 to 0.4 eV narrower than the measured one"]}, "run_times": ["structure search with the learned potential PET-MAD, 4 runs (78 to 117 atoms): 285 to 838 s each on 16 vCPUs (AMD EPYC, Intel Xeon).", "r²SCAN relaxation in our DFT code, 3 runs (78 to 114 atoms): 157 to 586 s each on 16 vCPUs (AMD EPYC).", "r²SCAN single point in our DFT code (114 atoms): 866 s on 16 vCPUs (AMD EPYC).", "r²SCAN single point in our DFT code, 2 runs (78 to 114 atoms): 146 to 157 s each on 16 vCPUs (AMD EPYC, Intel Xeon)."]}